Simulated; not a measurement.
{"formula": "ZnMnHfS4", "space_group": "Imma", "property": "band gap", "method": {"name": "HSE06, without phonons or spin–orbit coupling", "program": "dft", "known_error": "In our tests on eight chalcogenides of divalent manganese, HSE06 missed the measured gap by 0.3 eV on average, and was about 1 eV too narrow in the one oxide."}, "notes": ["Whether the gap is direct is judged in the zone of the magnetic cell, which is twice as large as the crystal's primitive cell and folds its bands.", "HSE06 can hold up moments and open a false gap in a compound that is really a metal, as many with one d electron or a mixed valence are.", "The remaining notes are on the crystal's structure and ground state.", "r²SCAN can give a metal moments that are too large, or that the real one lacks, and can choose the wrong order."], "caution": "The crystal's structure or ground state is in some doubt; see the notes after the results.", "values": {"band_gap_eV": 0.6, "gap_type": "direct", "least_direct_gap_eV": 0.6}, "structure": {"cell": {"a": 7.293, "b": 7.392, "c": 10.516}, "sites": [["Zn", "4e", 0, 0.25, 0.6421], ["Mn", "4c", 0.25, 0.25, 0.25], ["Hf", "4a", 0, 0, 0], ["S", "8h", 0, 0.0134, 0.2403], ["S", "8i", 0.2425, 0.25, 0.9998]], "relaxed_in": "r²SCAN", "starting_structure": "a calculated one from the Alexandria database"}, "ground_state": {"method": "r²SCAN", "program": "dft", "energy_above_hull_meV_per_atom": 51, "band_gap_eV": 0.0, "band_gap_with_spin_orbit_eV": 0.0, "magnetic_order": "antiferromagnetic"}, "notes_on_the_results": {"notes": ["The structure was relaxed as a metal's, since r²SCAN leaves it no gap.", "The remaining notes are on the crystal's structure and ground state.", "The ground state's bands, in r²SCAN, touch or overlap only slightly, and that functional can close a real gap."]}, "run_times": {"this_property": ["HSE06 single point with band energies, 3 runs (28 atoms, 36 k-points, spin-polarised): from 73 s to 2.2 min (both of those: bands at 6 k-points) on 32 vCPUs (AMD EPYC), summing to 5.3 min.", "PBEsol+U single point, 2 runs (28 atoms, 4 k-points, spin-polarised): 15 s each on 4 vCPUs (AMD EPYC).", "PBEsol+U search for the lowest filling of the orbitals (28 atoms, 4 k-points, spin-polarised, light settings): 33 s on 4 vCPUs (AMD EPYC).", "Together these used 2.9 vCPU-hours."]}}